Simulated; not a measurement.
{"formula": "TlBiVI6", "space_group": "P312", "property": "magnetocrystalline anisotropy and orbital moments", "method": {"name": "r²SCAN with spin–orbit coupling, in the projected form, by second variation", "program": "dft", "known_error": "On insulators with first-row d³ or high-spin d⁵ ions in our tests, it missed the measured anisotropy by up to 0.35 meV per magnetic atom. On eight of those in the DFT code, second variation missed by up to 0.13 meV, which was half of that crystal's measured value, and gave the wrong sign for one with a tiny anisotropy. r²SCAN has no unique form for spins that can tilt. On 60 random magnets with small cells, in the DFT code but with older PAW data and coarser k-meshes, the spin–orbit part in its multicollinear form, which we trust less, differed from the projected form's by a median of 21%, and had the other sign for 6. In the projected form, second variation came within 10% of self-consistent runs for 56 of the 58 of those that had both."}, "notes": ["These values belong to the calculated collinear order, which may well not be the real one, and another order would have others.", "Spin–orbit coupling is added to the collinear state by second variation. In r²SCAN the spin moments within atomic spheres are V ±2.66 μB. This calculation leaves out the U, so its moments and gap differ from the ground state's. Without spin–orbit coupling, and on a rough k-mesh, the gap is about 1.9 eV.", "With so heavy an element, second variation can be a third off a self-consistent result.", "None of the insulators with first-row d³ or high-spin d⁵ ions that we set against measurement had a measured anisotropy over 0.3 meV per magnetic atom. Where the calculated one was larger, PBE and r²SCAN have differed by as much as a factor of two or three.", "The anisotropy is for 0 K, and includes the dipolar energy. We haven't tested the orbital moments against measurements.", "The remaining notes are on the crystal's structure and ground state.", "In our tests on five chlorides and bromides, the gap in r²SCAN with a U was up to 1.5 eV too narrow.", "With spin–orbit coupling a gap in r²SCAN+U+rVV10 is usually too narrow, so it needn't be nearer the real one than the gap without.", "r²SCAN+U+rVV10 can choose the wrong magnetic order, or give one to a crystal that really has none."], "caution": "The crystal's structure or ground state is in some doubt; see the notes after the results.", "values": {"anisotropy_constant_MJ_per_m3": 0.21, "anisotropy_energy_meV_per_magnetic_atom": 0.49, "easy_axis": "[0 −0.03 1]", "hard_axis": "[0 1 0.03]", "direction_is_clear_of_the_known_error": true, "orbital_moments_μB": {"spins along [0 −0.03 1]": {"V": 0.002, "I": 0.004}, "spins along [210]": {"V": 0.003, "I": 0.003}}}, "structure": {"cell": {"a": 7.641, "c": 7.368}, "sites": [["Tl", "1a", 0, 0, 0], ["Bi", "1d", "1/3", "2/3", 0.5], ["V", "1f", "2/3", "1/3", 0.5], ["I", "6l", 0.3758, 0.0208, 0.2675]], "relaxed_in": "r²SCAN+U+rVV10 (U = 1 eV on V)", "starting_structure": "a calculated one from the Alexandria database"}, "ground_state": {"method": "r²SCAN+U+rVV10", "program": "dft", "energy_above_hull_meV_per_atom": 45, "magnetic_order": "antiferromagnetic"}, "notes_on_the_results": {"notes": ["In the calculated order, spins are opposed in all of the V–V pairs at 7.37 Å and in 2/3 at 7.64 Å. The real crystal's pattern can be another.", "The easiest direction is [0 −0.03 1]. Spins along [210] cost 0.49 meV per magnetic atom more, and along [0 1 0.03], the hardest, 0.60. The barrier between the first two is K = 0.210 MJ/m³, to within about 0.001 from the k-points and their smearing. The order has less symmetry than the crystal, and this is for the domain whose spins are reversed by the shortest step along [110] and kept by that along b.", "In meV per magnetic atom, the energy along [210] less that along [0 −0.03 1] is made of +0.49 from spin–orbit coupling in second variation and +0.00 from the dipolar fields between the atoms (without a sample's shape). Half the change in each element's spin–orbit energy is Tl +0.00, Bi +0.50, V +0.06, I +0.12. That splits what two elements cause together equally between them, and would add up to the first part if second order were exact. Here the shares add up to +0.68, which is far from it, so they are at best a rough guide to which element causes the anisotropy.", "Orbital moments are means over a site's atoms, projected on orthogonalised (Löwdin) atomic orbitals, in second variation, and positive where parallel to the atom's spin.", "The dipolar part is summed over the spin density of the run without spin–orbit coupling. It leaves out each atom's field on itself, taking an atom to be all the points that lie nearest to it.", "In its projected form, r²SCAN sees the spin density only along the direction that is being tested, so a tilt of the spins away from that direction has no exchange field.", "The finest k-mesh has 144 points, with a smearing of 0.05 eV. The directions are compared by their free energies at that smearing. The PAW data and the cutoff, of 429 eV, are the defaults of the DFT code.", "The remaining notes are on the crystal's structure and ground state.", "The spins lie 7.4 Å or more apart and hardly couple, so they would be paramagnetic at all but the lowest temperatures.", "The ground state's band edges weren't searched for again with spin–orbit coupling, so its gap with that may be too wide."]}, "run_times": {"this_property": ["r²SCAN single point (18 atoms, 18 k-points, spin-polarised): 20 s on 8 vCPUs (Intel Xeon).", "NumPy and SciPy, dipolar sum over the spin density: 11 s on 8 vCPUs (Intel Xeon).", "r²SCAN single point with force-theorem magnetic anisotropy, continued from the converged state, 2 runs (18 atoms, 18 k-points, spin-polarised): 78 s and 3.6 min (144-point k-mesh for the non-self-consistent bands) on 8 vCPUs (Intel Xeon).", "Together these used 43 vCPU-minutes."]}}